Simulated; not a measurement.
{"formula": "RbBiIn2Br6", "space_group": "R3", "property": "electric field gradients and quadrupole couplings", "method": {"name": "r²SCAN+rVV10", "program": "dft", "known_error": "In our tests on 74 crystals, 83 quadrupole couplings of various elements lay typically 10% from the measured ones, and within 25% four times in five, though small ones can be far off."}, "notes": ["The gradients are for atoms at rest. Vzz is the tensor's principal value of largest size. A coupling is the size of eQVzz/h, for the isotope's tabulated quadrupole moment Q (Stone, IAEA, INDC(NDS)-0833, 2021, and for Bi arXiv:2503.19488). A site's number counts its element's sites in the structure's order. The gradients are calculated with harder PAW data than usual, which can change the gradients at elements other than Bi by about a tenth.", "Spin–orbit coupling is left out, which can move the gradients at and beside Bi and In. In our tests it moved some heavy elements' by next to nothing, and Bi's in Bi₂Se₃ by over half.", "The remaining notes are on the crystal's structure and ground state.", "Without spin–orbit coupling, the gap in r²SCAN+rVV10 of a compound of Pb, Bi or Po can be far wider than the real one, as it is in PbTe and Bi₂Te₃.", "With spin–orbit coupling a gap in r²SCAN+rVV10 is usually too narrow, so it needn't be nearer the real one than the gap without."], "caution": "The crystal's structure or ground state is in some doubt; see the notes after the results.", "values": {"sites": {"Rb": {"Vzz_1e21_V_per_m2": 4.14, "asymmetry": 0.0, "isotope": "87Rb", "quadrupole_coupling_size_MHz": 13.4, "highest_NQR_line_MHz": 6.68}, "Bi": {"Vzz_1e21_V_per_m2": 0.099, "asymmetry": 0.0, "Vzz_axis": "along c", "isotope": "209Bi", "quadrupole_coupling_size_MHz": 1.01, "highest_NQR_line_MHz": 0.168}, "In1": {"Vzz_1e21_V_per_m2": -2.85, "asymmetry": 0.0, "isotope": "115In", "quadrupole_coupling_size_MHz": 53.1, "highest_NQR_line_MHz": 8.85}, "In2": {"Vzz_1e21_V_per_m2": 1.44, "asymmetry": 0.0, "isotope": "115In", "quadrupole_coupling_size_MHz": 27.0, "highest_NQR_line_MHz": 4.49}, "Br1": {"Vzz_1e21_V_per_m2": 17.1, "asymmetry": 0.74, "isotope": "79Br", "quadrupole_coupling_size_MHz": 128, "highest_NQR_line_MHz": 69.5}, "Br2": {"Vzz_1e21_V_per_m2": 19.4, "asymmetry": 0.17, "isotope": "79Br", "quadrupole_coupling_size_MHz": 145, "highest_NQR_line_MHz": 72.9}}}, "structure": {"cell": {"a": 8.407, "c": 18.108}, "sites": [["Rb", "3a", 0, 0, 0], ["Bi", "3a", 0, 0, 0.4661], ["In", "3a", 0, 0, 0.2373], ["In", "3a", 0, 0, 0.7612], ["Br", "9b", 0.0106, 0.747, 0.363], ["Br", "9b", 0.008, 0.4012, 0.21]], "relaxed_in": "r²SCAN+rVV10", "starting_structure": "a calculated one from the Alexandria database"}, "ground_state": {"method": "r²SCAN+rVV10", "program": "dft", "energy_above_hull_meV_per_atom": 118, "magnetic_order": "none"}, "notes_on_the_results": {"notes": ["By Löwdin's projections, Bi's p orbital along the axis of Vzz holds 0.65 electrons, and the two across it 0.66 each on average. These counts move charge from anions to cations, so they compare only between sites with like neighbours, and to about 0.03 electron. In our tests an imbalance of under 0.2 electron followed the gradient poorly.", "The remaining notes are on the crystal's structure and ground state.", "The crystal's relaxation moved far from the starting structure."]}, "run_times": {"this_property": ["r²SCAN+rVV10 single point with electric field gradients (10 atoms, 98 k-points, 800 eV cutoff): 1.8 min on 4 vCPUs (Intel Xeon).", "r²SCAN+rVV10 single point (10 atoms, 98 k-points): 40 s on 4 vCPUs (Intel Xeon).", "Together these used 10 vCPU-minutes."]}}